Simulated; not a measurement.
{"formula": "CsCaTiCl6", "space_group": "C2", "property": "relaxed structure and formation energy", "method": {"name": "r²SCAN+U+rVV10 (U = 1.4 eV on Ti)", "program": "dft", "known_error": "On oxides and halides with a U in our tests, it missed measured formation enthalpies by 0.03 eV per atom and volumes by 2% on average. Its competing phases and elements may have used any of our builds. Put on one zero, their energies agreed within 0.13 meV per atom in nine of ten, but about one magnetic run in fifty ended in another state."}, "notes": ["A learned potential took the relaxation's first steps, and DFT finished it. No distortion of lower symmetry was looked for, except any that an order of spins or orbitals brings, so the crystal may be unstable against one.", "The hull is built from a list of measured and predicted phases of these elements, in the same method. Most of those were relaxed by a learned potential and then loosely by DFT, which in a few left the potential's cell as it was.", "The energies of the metals with a U, and of O₂, F₂ and Cl₂, each have a shift that is fitted to measured formation enthalpies.", "A label such as Cl1 counts that element's sites, in the structure's order.", "The crystal's structure is within 0.1 Å of space group P312.", "The formation energy is relative to bcc Cs, fcc Ca, Ti's fitted energy and Cl₂'s fitted energy.", "Our list of phases has no other structure of this formula, so none was compared.", "In our tests on five chlorides and bromides, the gap in r²SCAN with a U was up to 1.5 eV too narrow.", "r²SCAN+U+rVV10 can choose the wrong magnetic order, or give one to a crystal that really has none.", "A U can give moments to a compound with one d electron that really has none, as it does the metal SrVO₃, and VO₂, whose ions really pair.", "With a U, an order of the d orbitals can distort a crystal far more than it really does."], "caution": "Some of these results are doubtful; see the notes after them.", "values": {"formation_energy_eV_per_atom": -2.269, "energy_above_hull_meV_per_atom": 51, "band_gap_eV": 1.79, "gap_is_direct": true, "least_direct_gap_eV": 1.79, "density_g_per_cm3": 2.41, "volume_Å3_per_atom": 33.19, "magnetic_order": "ferromagnetic", "kind_of_order_is_decided_in_this_method": false, "net_moment_μB_per_formula_unit": 1.0, "dimensions_of_bonding": 3, "is_polar": false, "nearest_neighbours_Å": {"Ti–Cl": 2.43, "Ca–Cl": 2.7, "Cs–Cl": 3.42}, "neighbours": {"Cs": "6 Cl (4 at 3.42 and 2 at 3.44 Å) [CsCl₆ octahedron, angles 77 to 107°]", "Ca": "6 Cl (2 at 2.70, 2 at 2.71 and 2 at 2.73 Å) [CaCl₆ octahedron, angles 77 to 95°]", "Ti": "6 Cl (2 at 2.43, 2 at 2.45 and 2 at 2.46 Å) [TiCl₆ octahedron, angles 87 to 97°]", "Cl1": "1 Ti at 2.45 Å, 1 Ca at 2.71 Å and 1 Cs at 3.42 Å", "Cl2": "1 Ti at 2.43 Å, 1 Ca at 2.73 Å and 1 Cs at 3.44 Å", "Cl3": "1 Ti at 2.46 Å, 1 Ca at 2.70 Å and 1 Cs at 3.42 Å"}, "shortest_distances_of_other_pairs_Å": {"Ca–Ti": 3.88}, "lowest_mixture_of_other_formulas": [{"formula": "Cs3Ti2Cl9", "space_group": "Cmc2_1", "share_of_atoms": 0.389, "formation_energy_eV_per_atom": -2.166, "structure_is_from": "the Materials Project"}, {"formula": "CaCl2", "space_group": "Pbca", "share_of_atoms": 0.333, "formation_energy_eV_per_atom": -2.734, "structure_is_by_analogy": true}, {"formula": "CsTi2Cl7", "space_group": "P2/c", "share_of_atoms": 0.278, "formation_energy_eV_per_atom": -2.041, "structure_is_from": "the Materials Project"}], "energy_above_that_mixture_meV_per_atom": 51}, "structure": {"cell": {"a": 6.774, "b": 11.6, "c": 7.604, "beta": 90.42}, "sites": [["Cs", "2a", 0, 0, 0], ["Ca", "2b", 0, 0.6684, 0.5], ["Ti", "2b", 0, 0.3325, 0.5], ["Cl", "4c", 0.1337, 0.4854, 0.6885], ["Cl", "4c", 0.163, 0.1932, 0.6902], ["Cl", "4c", 0.2068, 0.8252, 0.6894]], "relaxed_in": "r²SCAN+U+rVV10 (U = 1.4 eV on Ti)", "before_relaxation": {"source": "a calculated one from the Alexandria database", "space_group": "P312", "cell": {"a": 6.868, "c": 7.687}, "sites": [["Cs", "1a", 0, 0, 0], ["Ca", "1d", "1/3", "2/3", 0.5], ["Ti", "1f", "2/3", "1/3", 0.5], ["Cl", "6l", 0.3913, 0.0324, 0.6875]]}}, "notes_on_the_results": {"notes": ["The lowest orders that were compared lie within 1 meV per magnetic atom of each other, so in this method the crystal would order only below about 10 K, if at all, unless other pairs of spins couple more strongly.", "The crystal's relaxation began in space group P312 with 9 atoms in the primitive cell, and didn't keep that symmetry.", "Through its 6 Cl, Ca shares edges with 3 Ti. Through its 6 Cl, Ti shares edges with 3 Ca. That count leaves out Cs.", "The CaCl₂ in the mixture lies 10 meV per atom below a measured form, which is in space group Pnnm (COD 1011280).", "The magnetic order is undecided, since the lowest states are too close to rank with confidence.", "Occupations of the d shells' natural orbitals, out of 1 for each spin, with U = 1.4 eV on Ti: Ti, majority 0.99, 0.26, 0.24, 0.10 × 2 and minority 0.23, 0.22, 0.09, 0.08, 0.07.", "The electrons with a U may settle in several states, and this is the lowest that a search found in this cell. The orbitals with a U have less symmetry than the starting structure, and the atoms were free to follow.", "The band gap is direct, at the zone-boundary point k = (0, 1, 0). Both edges of the gap belong to the majority spin. Here k is in the reciprocal axes of the conventional cell."]}, "run_times": {"relaxation_and_ground_state": ["The learned potential PET-MAD, first guess at the structure, which DFT may not use (9 atoms): 14 s on 4 vCPUs (AMD EPYC).", "r²SCAN+U+rVV10 single point, 15 runs: from 9 s (9 atoms, 3×3×3 k-mesh, light settings) to 42 s (18 atoms, 12 k-points, spin-polarised, light settings) on 4 vCPUs (Intel Xeon), summing to 6.2 min.", "r²SCAN+U+rVV10 single point, 2 runs (18 atoms, 12 k-points, spin-polarised, light settings): 7 to 19 s each on 16 vCPUs.", "r²SCAN+U+rVV10 search for the lowest filling of the orbitals, 3 runs (9 atoms, 12 k-points, spin-polarised, light settings): 31 s to 4.7 min each on 4 vCPUs (Intel Xeon), summing to 9.6 min.", "r²SCAN+U+rVV10 relaxation, 5 runs (spin-polarised): from 19 s (9 atoms, 32 k-points, 5 steps) to 77 s (9 atoms, 36 k-points, 10 steps) on 16 vCPUs, summing to 3.0 min.", "r²SCAN+U+rVV10 single point with band energies, 2 runs (9 atoms, 144 k-points, spin-polarised): 22 s (bands at 5 k-points) and 44 s (bands at 77 k-points) on 16 vCPUs (Intel Xeon).", "Together these used 2.3 vCPU-hours."]}}